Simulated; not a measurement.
{"formula": "MnPd7", "space_group": "Fm-3m", "property": "shifts of the vibrations at Γ with pressure", "method": {"name": "harmonic modes at Γ, from force constants by displacements in r²SCAN, in cells with 2% less and more volume, with the shape and atoms relaxed, in the same magnetic order", "program": "The DFT code, with our own scripts for the modes and their slopes", "known_error": "In our only test on a metal, Sb, the slope was nearly twice the measured one, while in 14 insulators without moments, half of 62 measured slopes, all under 10 cm⁻¹ per GPa, were met within 0.4."}, "notes": ["A Grüneisen parameter is −d ln ν/d ln V, and a slope is that times the frequency over the bulk modulus, both at zero pressure and 0 K.", "In our tests, two codes' Grüneisen parameters differed by up to 0.15 for lines above 170 cm⁻¹, and mostly by up to 0.4 for those from 90 to 150, and none under 90 was compared. For a line near 90 cm⁻¹ that pressure softens fast, they were −5.9 and −4.4.", "In our tests on 20 non-magnetic metals in r²SCAN, 1.5 times the k-points along each axis changed the highest line's Grüneisen parameter by 3% or less in 18, and by 10 and 14% in the other two.", "The k-points can move a metal's low modes far: in our tests a denser mesh raised one by half in one metal, and made a large imaginary one real in another.", "The remaining notes are on the crystal's structure and ground state.", "r²SCAN can give a metal moments that are too large, or that the real one lacks, and can choose the wrong order."], "caution": "Some of these results are doubtful; see the notes after them.", "values": {"highest_mode_slope_cm-1_per_GPa": 3.3, "highest_mode_gruneisen_parameter": 2.5, "least_gruneisen_parameter_of_modes_from_50_cm-1": 1.7, "modes": [{"frequency_cm-1": 89, "symmetry": "T2u", "allowed_in": "neither Raman nor infrared", "gruneisen_parameter": 1.7, "slope_cm-1_per_GPa": 0.9, "kinetic_energy_and_motion": "Pd 100%"}, {"frequency_cm-1": 108, "symmetry": "T1u", "allowed_in": "infrared", "gruneisen_parameter": 2.2, "slope_cm-1_per_GPa": 1.4, "kinetic_energy_and_motion": "Pd 68%, Mn 32%"}, {"frequency_cm-1": 109, "symmetry": "Eu", "allowed_in": "neither Raman nor infrared", "gruneisen_parameter": 2.0, "slope_cm-1_per_GPa": 1.3, "kinetic_energy_and_motion": "Pd 100%"}, {"frequency_cm-1": 141, "symmetry": "T2u", "allowed_in": "neither Raman nor infrared", "gruneisen_parameter": 2.3, "slope_cm-1_per_GPa": 1.9, "kinetic_energy_and_motion": "Pd 100%"}, {"frequency_cm-1": 154, "symmetry": "T1u", "allowed_in": "infrared", "gruneisen_parameter": 2.4, "slope_cm-1_per_GPa": 2.1, "kinetic_energy_and_motion": "Pd 64%, Mn 36%"}, {"frequency_cm-1": 211, "symmetry": "T1u", "allowed_in": "infrared", "gruneisen_parameter": 2.58, "slope_cm-1_per_GPa": 3.1, "kinetic_energy_and_motion": "Pd 76%, Mn 24%"}, {"frequency_cm-1": 218, "symmetry": "T1u", "allowed_in": "infrared", "gruneisen_parameter": 2.6, "slope_cm-1_per_GPa": 3.2, "kinetic_energy_and_motion": "Pd 99%"}, {"frequency_cm-1": 230, "symmetry": "A2u", "allowed_in": "neither Raman nor infrared", "gruneisen_parameter": 2.5, "slope_cm-1_per_GPa": 3.3, "kinetic_energy_and_motion": "Pd 100%"}], "bulk_modulus_GPa": 174}, "structure": {"cell": {"a": 7.816}, "sites": [["Mn", "4a", 0, 0, 0], ["Pd", "4b", 0.5, 0.5, 0.5], ["Pd", "24d", 0, 0.25, 0.25]], "relaxed_in": "r²SCAN", "starting_structure": "a calculated one from the Open Quantum Materials Database"}, "ground_state": {"method": "r²SCAN", "program": "dft", "energy_above_hull_meV_per_atom": 0, "magnetic_order": "ferromagnetic"}, "notes_on_the_results": {"notes": ["If it's really a metal, free electrons largely hide the infrared lines.", "A separate calculation of its harmonic spectrum, by frozen waves, found no imaginary mode at its own wavevectors."]}, "run_times": {"this_property": ["r²SCAN relaxation in a fixed cell, 3 runs (8 atoms, 9×9×9 k-mesh, spin-polarised, 1 step): 7 to 10 s each on 16 vCPUs (AMD EPYC), summing to 26 s.", "r²SCAN finite-difference Γ-point phonons with their ground state, 3 runs (8 atoms, 9×9×9 k-mesh, spin-polarised): 74 to 77 s each on 16 vCPUs (AMD EPYC), summing to 3.8 min.", "Together these used 67 vCPU-minutes."]}}